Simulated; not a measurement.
{"formula": "KGdMgTe3", "space_group": "Cmcm", "property": "effective masses", "method": {"name": "r²SCAN+rVV10 without spin–orbit coupling or phonons, as the bare bands' conductivity masses, averaged over each edge's carriers at 300 K", "program": "The DFT code and BoltzTraP2 26.3.1"}, "notes": ["A carrier's mass is the harmonic mean over directions.", "The distance to the next band is the least at one k-point, among the states within 0.1 eV of the edge.", "Spin–orbit coupling on its heavy atoms can change the masses markedly.", "The moments are held in their order, which a real crystal may have lost at 300 K. Another order, even of nearly the same energy, can halve or double a heavy mass.", "Values are capped at 50 mₑ. A heavier mass is only rough, and the interpolation's noise can make it far too light.", "The remaining notes are on the crystal's structure and ground state.", "The gap in r²SCAN+rVV10 is typically 20 to 30% too narrow, by our tests.", "With spin–orbit coupling a gap in r²SCAN+rVV10 is usually too narrow, so it needn't be nearer the real one than the gap without.", "r²SCAN+rVV10 can choose the wrong magnetic order, or give one to a crystal that really has none."], "caution": "Some of these results are doubtful; see the notes after them.", "values": {"electron_mass_mₑ": 24, "electron_masses_by_direction_mₑ": {"along c": 13, "along a": 22, "along b": "over 50"}, "electron_density_of_states_mass_mₑ": 18, "effective_density_of_conduction_states_at_300_K_per_cm3": 1.9e+21, "distance_to_the_next_conduction_band_of_its_spin_eV": 0.0, "hole_mass_mₑ": 0.78, "hole_masses_by_direction_mₑ": {"along a": 0.37, "along b": 1.5, "along c": 2.2}, "hole_density_of_states_mass_mₑ": 1.3, "effective_density_of_valence_states_at_300_K_per_cm3": 3.8e+19, "distance_to_the_next_valence_band_of_its_spin_eV": 0.0}, "structure": {"cell": {"a": 4.499, "b": 15.439, "c": 11.845}, "sites": [["K", "4c", 0, 0.2495, 0.25], ["Gd", "4a", 0, 0, 0], ["Mg", "4c", 0, 0.5346, 0.25], ["Te", "4c", 0, 0.9264, 0.25], ["Te", "8f", 0, 0.3668, 0.5571]], "relaxed_in": "r²SCAN+rVV10", "starting_structure": "a calculated one from the Open Quantum Materials Database"}, "ground_state": {"method": "r²SCAN+rVV10", "program": "dft", "energy_above_hull_meV_per_atom": 30, "magnetic_order": "antiferromagnetic"}, "notes_on_the_results": {"notes": ["Electrons: 13.4 mₑ along c, 22.0 along a and 180 along b, with a harmonic mean of 23.9. Their density-of-states mass, with all bands and valleys, is 17.7 mₑ. Two bands of one spin meet at the edge, to within 5 meV.", "The conduction bottom is probably gadolinium's empty 4f level, as it chiefly was in 161 of the 162 similar crystals with such heavy electrons whose edges we analysed. The electrons' masses then depend strongly on where that level falls, and in one repeat a second code's was nearly three times as heavy.", "The magnetic cell is twice as large as the crystal's primitive cell. That folds the bands, so the next band can be the same one, brought from another wavevector.", "The remaining notes are on the crystal's structure and ground state.", "The ground state's band edges weren't searched for again with spin–orbit coupling, so its gap with that may be too wide."], "on_the_method": {"known_error": "We have no test on magnets or on bands as narrow as its electrons', whose masses depend strongly on the functional, and whose real carriers often hop as small polarons."}}, "run_times": {"this_property": ["r²SCAN+rVV10 single point with band energies, 6 runs (24 atoms, 72 k-points, spin-polarised): from 1.9 min (bands at 26 k-points) to 5.2 min (bands at 255 k-points) on 16 vCPUs (Intel Xeon), summing to 23 min.", "BoltzTraP2, band interpolation and Boltzmann transport (24 atoms, 44 bands, 693 irreducible k-points): 21 s on 4 vCPUs (AMD EPYC).", "Together these used 6.1 vCPU-hours."]}}